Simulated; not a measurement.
{"defect": "Hf in place of Si", "place": "6.3 Å into the amorphous SiO₂ from interface 2, monoclinic HfO₂(001) over amorphous SiO₂", "stack": "monoclinic HfO₂(001) on amorphous SiO₂", "series": ["Hf on the Si site of amorphous SiO₂ in a stack of monoclinic HfO₂(001) on amorphous SiO₂, by its depth at interface 2, monoclinic HfO₂(001) over amorphous SiO₂"], "model": "The clean cell has 267 atoms and is 11.5 × 11.6 Å in the plane. It repeats 13 Å of monoclinic HfO₂ and 14 Å of amorphous SiO₂, with no vacuum. The periodic stack has 13 Å of monoclinic HfO₂(001), at its own lattice, and 14 Å of amorphous SiO₂, with two abrupt interfaces and no hydrogen. The glass was melted and quenched between the crystal's faces, with springs to keep the crystal whole, on the learned potential NEP89, and then annealed on the learned potential PET-MAD, while a restraint kept the layers from polarising along the normal. This one was chosen from 8 that r²SCAN relaxed, by their energies, gaps, built-in fields and odd coordinations. r²SCAN aged it by keeping whichever of 377 local disturbances lowered it, and relaxed its atoms and its period. It is one model of many possible local structures.", "method": "Plane-wave PAW DFT in our DFT code, with waves that fade out about a cutoff of 510 eV and end at 561, the one k-point (¼, ¼, ¼) and 0.01 eV of Gaussian smearing. The meta-GGA r²SCAN and the screened hybrid HSE06 each relaxed all the atoms, at a fixed lattice. The learned potential PET-MAD, which knows no charge, relaxed 48 starts near this site and proposed 14 forms. Rough neutral single points, and then the relaxed states' orbitals, suggested which charges could be stable with the Fermi level between about -0.6 and 6.9 eV on HSE06's scale below. No charge past ±4 was tried, nor past ±2 in a cell that differs from the clean one only by an O atom or an added H. r²SCAN relaxed the likeliest forms, and some that were built by rule, with the charge +2, +1, 0 or −1. In each charge that it held, it also relaxed any new form among the lowest two that another learned potential found from those forms and 32 or more distortions. That search had two rounds, whose starts and forms are counted together, repeats included. The second had more and other distortions, and handed up to twice as many forms to r²SCAN. HSE06 relaxed the lowest of them and further starts, with the charge 0 or −1. Each charge's lowest state was then solved again, in every functional, with a free spin and a search for lower electronic states. A charge counts only if it stays at the defect. Its periodic images are removed by this study's own solution of Komsa and Pasquarello's model, with a Gaussian charge and a fitted dipole between layers of calculated permittivity, lined up at the far atoms. As a check, HSE06 relaxed each state again in a cell of twice the area, without that search. A layer's band edges are calculated apart, in the same functional on a k-mesh, and lined up by the potential at its inner atoms. They are the bulk material's, and lack a thin layer's confinement, though a monolayer's are those of the lone sheet. A crystal's have r²SCAN's shift from spin–orbit coupling, which nothing else has, and a glass's lie in the tails of its bands. No energy has vibrations or temperature.", "known_errors": "Against 10 measured levels of dangling bonds at Si and SiC under SiO₂, HSE06 was 0.58 eV off on average (28% of the gap). That failed our check, as it did no better between like cases than predicting no change. On Si its +1/0 levels were on average 0.31 eV too low (28%), and its 0/−1 levels 0.13 eV too high (12%). On SiC those of a C adatom over a second-layer C, which may not be the measured centre, were 2.01 eV too high (62%). Against 46 measured levels of main-group defects in bulk crystals, placed in the middle of such stacks' channels, HSE06 gave a value for 43, and was 0.13 eV off on average (7% of the gap). That missed our marks, but beat predicting no change between like cases. Against 24 measured levels of transition metals placed likewise, HSE06 was 0.18 eV off on average (13% of the gap). That passed our check. Against 9 measured levels in insulators, which are less surely assigned, HSE06 gave a value for 7, and was 0.54 eV off on average (8% of the insulator's calculated gap), mostly too low. That missed our marks, but beat predicting no change between like cases. Against 36 measured valence offsets at insulators, HSE06 was 0.73 eV off on average (36% of their size), mostly too low. That missed our marks, but beat predicting no change between like cases. HSE06's isotropic hyperfine couplings were a median of 22% from 9 measured ones. That missed our marks, but beat predicting no change between like cases. This stack's HSE06 barrier for holes from monoclinic HfO₂ into amorphous SiO₂, as a mean over its interfaces, is 0.44 eV (43%) under the median of 2 laboratories' measurements. A 4×4 k-mesh moved r²SCAN's formation energies of seven defects by up to 0.03 eV (about 1%) in a stack on Si that is 12 Å wide, and a Si vacancy's by 0.18 eV (about 5%) in one of 11 Å. The search for forms had one round unless the method says two, and it can miss a lower one, above all in a glass. After one round, a harder search put some charge over 0.1 eV lower in r²SCAN in 18 of 70 random defects, by 0.55 eV on average (19% of those formation energies) and up to 1.3. After two, a third round did so in 8 of 50 others, by 0.47 eV on average (23% of those formation energies) and up to 1.0. A state with fewer than two unpaired electrons had our DFT code's light search for lower electronic states, and its standard one lowered none of 180 such states. In 139 defects, VASP's r²SCAN levels on the same structures differed by 0.02 eV on average (0.8% of the first layer's HSE06 gap).", "notes": ["None of the other charges that were tried gave HSE06 a deep level in that range. This cell can't show a shallow level.", "The defect may have further levels in its own layer's wider gap, since a charge whose orbital lies in the bands of monoclinic HfO₂ can't be kept on it here."], "conventions": "Edges, levels and orbitals count from each functional's own valence edge of monoclinic HfO₂, where that layer comes nearest to the defect. A formation energy has the Fermi level there, and exchanges atoms with hcp Hf and Si. A solid element has its r²SCAN structure, a dense k-mesh, and no spin unless it's Cr, Mn, Fe, Co or Ni. A hybrid's energy for a metal is a doubtful zero, as the program often warned there of an unstable state, and its search lowered Co and Ni by 0.1 to 0.3 eV an atom. Atoms keep their numbers in the clean stack. The near atoms' places count from the defect's centre, with z across the layers. Each is at its periodic image nearest that, so a bond may cross the cell's edge. An IAO charge is an atom's charge in our DFT code's intrinsic atomic orbitals.", "the_site_in_the_clean_stack_in_HSE06": {"atoms": [{"atom": "Si158", "bonds_angstrom": ["O 1.598", "O 1.623", "O 1.624", "O 1.628"], "bond_angles_degrees": [106.9, 107.3, 108.7, 110.9, 111.0, 111.9], "iao_charge": 1.85}]}, "band_edges_eV": {"HSE06": {"monoclinic HfO₂": {"valence": 0.0, "conduction": 5.68}, "amorphous SiO₂": {"valence": -0.6, "conduction": 6.87}}, "HISS": {"monoclinic HfO₂": {"valence": 0.0, "conduction": 6.51}, "amorphous SiO₂": {"valence": -0.67, "conduction": 7.88}}, "TASK": {"monoclinic HfO₂": {"valence": 0.0, "conduction": 5.51}, "amorphous SiO₂": {"valence": -0.53, "conduction": 7.97}}, "r²SCAN": {"monoclinic HfO₂": {"valence": 0.0, "conduction": 4.58}, "amorphous SiO₂": {"valence": -0.5, "conduction": 5.87}}, "G₀W₀ from HSE06, in the bulk crystal, on HSE06's scale, with no like correction to the defect's levels": {"known_error": "G₀W₀'s edges aren't shown to be better than the hybrids'. It has no vertex terms or vibrations, its gap of Si is 1.41 eV, or 26% over the 1.12 measured at room temperature, and a start from r²SCAN made seven crystals' gaps 6 to 15% narrower.", "monoclinic HfO₂": {"valence": -0.84, "conduction": 5.76}}}, "lowest held charges as the Fermi level rises through the gap of monoclinic HfO₂": {"HSE06": ["0"], "HISS": ["0"], "TASK": ["0"], "r²SCAN": ["0"]}, "charge_states": [{"charge": "0", "formation_energy_eV": {"HSE06": -0.78, "HISS": -0.71, "r²SCAN": -0.87}, "in_HSE06": {"net_spin_moment_mu_B": 0, "atoms": [{"atom": "Hf268", "bonds_angstrom": {"O254": 1.915, "O220": 1.922, "O247": 1.935, "O228": 1.941}, "bond_angles_degrees": [100.2, 107.2, 108.8, 111.8, 113.5, 114.5], "iao_charge": 1.69}], "new_bonds_angstrom": {"O220–Hf268": 1.92, "O228–Hf268": 1.94, "O247–Hf268": 1.94, "O254–Hf268": 1.91}, "largest_move_of_a_host_atom_angstrom": {"within 5 Å": 0.53, "beyond": 0.23}, "included_correction_for_periodic_images_eV": 0.0, "near_atoms_angstrom": {"Hf268": [0.0, 0.0, 0.0], "O254": [0.85, -1.45, -0.92], "O220": [-0.23, -0.38, 1.87], "O247": [1.24, 1.48, 0.1], "O228": [-1.75, 0.46, -0.71], "Si177": [-0.03, 0.57, 3.14], "Si174": [1.43, 2.55, 1.3], "Si170": [-2.36, 1.8, -1.35], "Si175": [0.51, -2.74, -1.79], "O195": [0.9, 1.86, 2.7], "O213": [-1.4, 3.0, -0.85], "O196": [-0.6, -2.41, -2.91], "O190": [0.45, 3.81, 0.89], "O250": [-0.12, -3.87, -0.81], "O215": [1.66, 0.79, -3.65], "O200": [-1.47, 1.05, 3.67], "O240": [-2.27, 1.73, -2.95]}}, "change of HSE06's formation energy in a cell of twice the area, eV": 0.0}], "to_add_to_HSE06's_formation_energies_eV": {"with Hf from monoclinic HfO₂ that is in equilibrium with the element O": 10.91, "with Si from amorphous SiO₂ that is in equilibrium with the element O": -8.58}, "charges_tried_and_not_held": {"HSE06": {"−1": "an electron lay in the stack's own empty states, wholly or in part"}, "r²SCAN": {"+2": "the charge or a change of bonds went elsewhere in the stack", "+1": "a hole lay in the stack's own filled states, wholly or in part", "−1": "an electron lay in the stack's own empty states, wholly or in part"}}, "agreement_of_the_functionals": {"formation_energies_of_one_sign": "1 of 1"}, "run_times": ["r²SCAN relaxation in our DFT code, 8 runs (267 atoms): 128 to 1,144 s each on 16 vCPUs (AMD EPYC, Intel Xeon, Intel Xeon 6975P-C).", "search of the defect's forms with the learned potential PET-MAD, 2 runs (267 atoms): 209 to 450 s each on 16 vCPUs (AMD EPYC).", "r²SCAN single point with a search for lower states in our DFT code, 2 runs (267 atoms): 174 to 277 s each on 32 vCPUs (AMD EPYC, Intel Xeon).", "r²SCAN rough single points on the proposed forms in our DFT code, 2 runs (267 atoms): 131 to 147 s each on 16 vCPUs (AMD EPYC).", "relaxations with a learned potential, and not DFT, 2 runs (267 atoms): 5 to 18 s each on one shared H100.", "HSE06 relaxation in our DFT code, 3 runs (267 atoms): 304 to 5,002 s each on 32 vCPUs (AMD EPYC, Intel Xeon).", "HSE06 single point with a search for lower states in our DFT code (267 atoms): 61 s on one H200.", "HSE06 relaxation in our DFT code, 3 runs (267 to 534 atoms): 54 to 64 s each on one H100.", "HSE06 single point with a search for lower states in our DFT code (267 atoms): 65 s on one H100.", "HISS single point with a search for lower states in our DFT code (267 atoms): 82 s on one H100.", "HISS single point with a search for lower states in our DFT code (267 atoms): 89 s on one H200.", "TASK single point with a search for lower states in our DFT code (267 atoms): 19 s on one H100.", "TASK single point with a search for lower states in our DFT code (267 atoms): 20 s on one H200."]}